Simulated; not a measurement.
{"film": "amorphous In–Ga oxide (In:Ga = 1:5)", "defect": "an oxygen vacancy", "series": "Oxygen vacancies in amorphous In–Ga oxide (In:Ga = 1:5), from site to site", "method": "Plane-wave PAW DFT in our DFT code, at the one k-point (¼, ¼, ¼) and at the film's own fixed lattice. r²SCAN found the structures, with the middle of a smooth cutoff at 330 eV in the searches and then at 540 eV. HSE06, DD-PBE0 and HISS are single points at those structures, at 510 eV. DD-PBE0 has 1/ε∞ = 0.298 of exact exchange, by the film's calculated ε∞, and HISS is a double range-separated hybrid. An even number of electrons was relaxed without spin, and then tested for a lower magnetic state in r²SCAN, but in the hybrids only at saddles with a narrow gap. \"HSE06, relaxed\" is no single point, but has each structure converged again in HSE06. At each charge DFT relaxed starting structures about the site, and for a full shell that stayed there a learned potential proposed more. The lowest form at the site was taken, which needn't be the lowest in the cell. Where hops were searched, it then settled, step by step, into any lower minimum that it reaches with its electrons kept, either over less than 0.2 eV or, if that minimum is no hop away, by a way no higher than its lowest hop. Values are for the settled form unless they say otherwise. A vacancy lies at that O site of the perfect film which is left over when all O are matched to those by the least movement, so it can move while trapped electrons stay on some of the same metals. An ionised one often settles at another site, and its main level then includes that move. Annealing, which wasn't done, would let an ionised one find lower sites and the glass close up further about it, and so raise its levels. A formation energy has the Fermi level at the conduction edge, counts O from ½O₂ and H from ½H₂ at rest, and has Kumagai and Oba's correction for a charge's images. A level (q/q′) is the Fermi level at which those charges tie. Levels are counted from the same method's conduction edge in the perfect cell, with its atoms at rest, so a negative one is in the gap and a positive one in the band. That edge is at Γ, from a 2×2×2 mesh. Electrons that spread over more than a quarter of the atoms are the band's, and give no value. Atoms' shares and charges, lengths and harmonic wavenumbers are r²SCAN's. A free energy adds the ideal gas and three modes for each atom that comes or goes, and no other change in the film's vibrations or edges. To see whether the glass itself had relaxed, each full shell's form was undone, with any missing O put back in the best of up to 25 holes. A form one hop away wasn't, and may include such a gain. It's the end of one of the lowest few hops, and others may end lower. In, Ga and Zn count as bonded to O within 2.65, 2.35 and 2.5 Å, and to H within 2.45, 2.2 and 2.25. A bond to O is broken or made if it passes that by 0.15 Å on both sides. Coordinates are in Å from the O, the vacant site, the H or the middle of two H.", "film's_making": "The film is modelled by 8 cubic, periodic and stoichiometric cells of 180 atoms, with no surface and no hydrogen of their own. A learned potential cooled each from a melt, at 10 K/ps from 1,900 to 700 K, at no pressure. r²SCAN relaxed the cells to zero pressure, though a cube keeps a shear stress of about 1 GPa, and aged them: it put a vacancy (neutral, and +2) or a proton at each O, or a hydride beside each metal atom, relaxed, undid that and relaxed again, and kept any form that was over 0.04 eV lower with no O–O or metal–metal bond. A wider search can still find lower ones. A sputtered or ALD film isn't made so, and its structure may differ.", "known_errors": "At 34 sites r²SCAN's search was repeated with twice the effort and another seed. Of their 60 forms, 49 kept their energy within 0.05 eV. Seven came out lower, by up to 0.4 eV (about 30% of r²SCAN's gap), and four higher, by up to 0.75. Forms in five compositions were relaxed again in cells eight times as large, in r²SCAN at the lower cutoff and with no new search. Some bare vacancies then gave their electrons to the band, and fell by 0.4 to 1.5 eV (30% of r²SCAN's gap or more), so the small cell can hold forms that a film wouldn't. They were all three neutral ones whose filled level lay within 0.3 eV of the conduction edge, three of 13 from there to 0.7, and seven of nine at +1 within 0.6, but none of 13 deeper forms. With electrons kept at the defect, 39 levels moved by 0.05 eV (root mean square; 4% of that gap), and 81 formation energies by 0.06, but 20 others, in which more than five atoms move over 0.5 Å, by 0.18 (15%). At the same structures, 16 r²SCAN levels differed in VASP by 0.04 eV, and 40 formation energies by 0.07 (root mean squares; 3 and 5% of the gap). From each method's conduction edge, 29 levels lay on average 0.57 eV higher in r²SCAN than in the RPA with G₀W₀'s edge, and 0.40 higher in HSE06 (19 and 14% of G₀W₀'s gap). DD-PBE0's and HISS's differed from the RPA's by 2 and 5% of it (root mean squares), though their gaps are 17% wider. Where the ionised vacancy barely stays at its site, how far it settles depends on the search. ", "lab_check": "We found no measured thermodynamic level or formation energy of this defect in an amorphous film, so those and their trends with composition are unchecked. In crystalline ZnO, each method makes the vacancy deep, with no stable +1 charge, as is observed. Its filled level's depth there was 32% (1.0 eV) less than its absorption peak's energy in HSE06, which misses our bar of 0.8 eV, and 9 to 11% less in DD-PBE0 and HISS. With no bar set, 53 neutral vacancies' filled levels in amorphous InGaZnO₄ were compared with the mean optical depths of states in two sorts of transistor, which were put down to vacancies only by comparison with DFT. On average HSE06's were 17 and 31% too shallow, DD-PBE0's 36 and 13% too deep, and HISS's within 15%. HSE06's gap of amorphous InGaZnO₄ is 21% under measured ones, and DD-PBE0's and HISS's are 8 to 9% over.", "cell": {"atoms": "In12 Ga60 O108", "side_Å": 12.94, "film's_density_g/cm³": 5.5}, "site": "cell 7, site 85 (InGa2), an O that was chosen at random, apart from its cell's others", "that_O_in_the_perfect_film": {"its_metals_(and_how_many_O_each_has)": "Ga at 1.87 Å (5 O), Ga at 1.94 Å (4 O), In at 2.16 Å (6 O)", "Bader_charge_e": -1.3, "electron's_potential_energy_over_the_mean_at_O_eV": -0.28, "atoms_within_3.5_Å_xyz": "O 0.00 0.00 0.00; Ga -1.81 0.48 0.11; Ga 1.59 0.11 -1.10; In 0.80 1.33 1.50; O 2.50 0.68 0.40; O -1.65 1.63 -1.66; O -1.59 2.16 1.08; O -1.64 -2.36 0.87; Ga 0.03 -3.03 0.33; O -0.71 -2.73 -1.39; O -2.95 -0.49 -1.01; O 1.44 1.46 -2.43; O 0.84 3.07 0.29; O -0.28 0.53 3.21; O 1.84 -2.70 0.31; O -2.99 -0.12 1.59; O 2.46 -1.24 -2.03"}, "cell's_gap_eV": {"r²SCAN": 2.04, "HSE06": 3.14, "DD-PBE0": 4.32, "HISS": 4.13, "HSE06, relaxed": 3.17}, "calculated_static_permittivity_in_the_correction": 11.8, "charges": [{"charge": "+2", "starting_structures": "30, of which 6 went to another place or bonding", "film's_change": {"furthest_move": "O by 1.46 Å", "move_over_0.5_Å": "6 O and 4 Ga", "bonds_broken": "1 In–O and 4 Ga–O", "bonds_made": "1 In–O and 6 Ga–O"}, "atoms_within_3.5_Å_xyz": "In 0.78 1.40 1.62; O -1.18 1.64 -1.25; O 2.33 0.64 0.50; O -1.30 1.54 1.49; Ga -2.37 0.93 0.05; O -1.54 -2.25 0.85; Ga 2.57 0.24 -1.27; Ga 0.02 -3.07 0.24; O -2.92 -0.43 -1.09; O -0.75 -2.72 -1.46; O 0.77 3.11 0.33; O 1.67 1.44 -2.40; O 1.82 -2.73 0.29; Ga -0.15 1.87 -2.76; O -0.09 0.47 3.37", "formation_energy_eV": {"r²SCAN": 4.61, "HSE06": 4.83, "DD-PBE0": 5.85, "HISS": 5.85, "HSE06, relaxed": 4.89}, "of_which_the_images'_correction_in_r²SCAN_eV": 0.29, "a_lower_form_one_hop_away": {"hop": "the vacancy moves", "barrier_in_r²SCAN_eV": 0.86, "formation_energy_eV": {"r²SCAN": 4.22, "HSE06": 4.49, "DD-PBE0": 5.54, "HISS": 5.49, "HSE06, relaxed": 4.54}}}, {"charge": "+1", "starting_structures": "9, of which 2 gave electrons to the conduction band", "trapped_electrons": {"of_the_highest_filled_level": "In with 5 O has 23% (and gains 0.30 e), Ga with 4 O has 20% (and gains 0.27 e)", "closest_of_those_metals": "In–Ga at 3.00 Å, against 3.08 in the perfect film"}, "film's_change": {"furthest_move": "O by 1.45 Å", "move_over_0.5_Å": "5 O and 3 Ga", "bonds_broken": "4 Ga–O", "bonds_made": "2 In–O and 4 Ga–O"}, "trapped_electrons'_Kohn–Sham_level_eV": {"r²SCAN": -0.96, "HSE06": -1.53, "DD-PBE0": -2.56, "HISS": -2.08, "HSE06, relaxed": -1.52}, "formation_energy_eV": {"r²SCAN": 4.96, "HSE06": 5.05, "DD-PBE0": 5.59, "HISS": 5.72, "HSE06, relaxed": 5.09}, "of_which_the_images'_correction_in_r²SCAN_eV": 0.06}, {"charge": "0", "starting_structures": "34", "trapped_electrons": {"of_the_highest_filled_level": "Ga with 3 O has 22% (and gains 0.63 e), In with 4 O has 19% (and gains 0.52 e)", "closest_of_those_metals": "Ga–In at 2.66 Å, against 3.08 in the perfect film"}, "film's_change": {"furthest_move": "Ga by 1.13 Å", "move_over_0.5_Å": "1 Ga and 1 O", "bonds_broken": "2 Ga–O", "bonds_made": "1 Ga–O"}, "atoms_within_3.5_Å_xyz": "In 0.67 1.14 1.23; Ga -1.74 0.41 0.38; O 2.53 0.72 0.21; O -1.61 1.66 -1.68; O -1.62 -2.37 0.88; Ga 2.50 0.60 -1.60; O -2.88 -0.46 -0.90; O -0.65 -2.66 -1.37; Ga 0.06 -3.05 0.36; O 0.79 3.03 0.24; O -1.90 2.27 1.06; O 1.87 -2.68 0.28; O 1.37 1.60 -2.62; O -0.38 0.49 3.31", "trapped_electrons'_Kohn–Sham_level_eV": {"r²SCAN": -1.41, "HSE06": -2.1, "DD-PBE0": -3.15, "HISS": -2.71, "HSE06, relaxed": -2.15}, "formation_energy_eV": {"r²SCAN": 4.18, "HSE06": 3.93, "DD-PBE0": 3.97, "HISS": 4.2, "HSE06, relaxed": 3.93}}], "level_(+2/0)_from_the_conduction_edge_eV": {"r²SCAN": -0.22, "HSE06": -0.45, "DD-PBE0": -0.94, "HISS": -0.83, "HSE06, relaxed": -0.48}, "that_level_with_the_lower_forms_one_hop_away_eV": {"r²SCAN": -0.02, "HSE06": -0.28, "DD-PBE0": -0.79, "HISS": -0.65, "HSE06, relaxed": -0.3}, "stable_charge_at_the_conduction_edge,_before_any_hop": {"r²SCAN": "0", "HSE06": "0", "DD-PBE0": "0", "HISS": "0", "HSE06, relaxed": "0"}, "those_methods_agree_on_it": true, "levels_with_every_charge_at_the_chosen_site_eV": {"(+2/+1)": {"r²SCAN": 0.34, "HSE06": 0.22, "DD-PBE0": -0.26, "HISS": -0.13, "HSE06, relaxed": 0.19}, "(+1/0)": {"r²SCAN": -0.78, "HSE06": -1.12, "DD-PBE0": -1.62, "HISS": -1.52, "HSE06, relaxed": -1.16}}, "correlation_energy_U_there,_the_second_electron's_level_less_the_first's_eV": {"r²SCAN": -1.12, "HSE06": -1.35, "DD-PBE0": -1.36, "HISS": -1.39, "HSE06, relaxed": -1.35}, "notes": ["At charge +2, the film doesn't go back once the defect is undone, but in r²SCAN stays 0.18 eV over where it began."], "note_on_the_runs": "A run of rough relaxations has up to four, with the time of all and the steps of the longest.", "run_times": ["rough r²SCAN relaxations of a search, in our DFT code, 47 runs (179 to 180 atoms): 123 to 3,420 s each on 4 vCPUs (AMD EPYC, Intel Xeon).", "relaxations with a learned potential, and not DFT, 2 runs (179 atoms): 5 s each on one shared H100.", "r²SCAN relaxation and single point, in our DFT code, 4 runs (179 to 180 atoms): 235 to 937 s each on 8 vCPUs (AMD EPYC, Intel Xeon).", "single points in HSE06, DD-PBE0, HISS, with the search for lower states, in our DFT code, 3 runs (179 atoms): 40 to 151 s each on one H100.", "HSE06 relaxation and single point, in our DFT code, 3 runs (179 atoms): 21 to 67 s each on one H100.", "the molecule O₂ in each method, in our DFT code (2 atoms): 52 s on one H200.", "r²SCAN force constants by finite differences, in our DFT code (180 atoms): 276 s on 8 vCPUs (Intel Xeon).", "rough r²SCAN relaxations of a search, in our DFT code (180 atoms): 9 s on one H200.", "r²SCAN relaxation and single point, in our DFT code (180 atoms): 15 s on one H200.", "single points in HSE06, DD-PBE0, HISS, with the search for lower states, in our DFT code (180 atoms): 36 s on one H200.", "HSE06 relaxation and single point, in our DFT code (180 atoms): 20 s on one H200.", "single points in r²SCAN, HSE06, DD-PBE0, HISS, with the search for lower states, in our DFT code (180 atoms): 120 s on one H200.", "single points in HSE06, with the search for lower states, in our DFT code (180 atoms): 35 s on one H200."]}